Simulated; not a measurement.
{"formula": "CaBi4O9", "space_group": "P2/c", "property": "point defect", "of": {"defect": "interstitial H"}, "method": {"name": "r²SCAN supercell at one k-point, searched from several starting structures in PBEsol, corrected for its size, and set against HSE06's band edges", "program": "VASP 6.6.1, with our DFT code for the band edges and the permittivity, and pydefect 0.10.1 for the correction", "known_error": "This sort of defect wasn't checked systematically, but donors' levels deeper than 0.1 eV were 0.4 eV from measured ones on average, and anion vacancies' 0.6 eV; formation energies were 0.5 eV off for Schottky and Frenkel pairs, nearly all in halides, and a like calculation of neutral oxygen vacancies was 0.8 eV off."}, "notes": ["Charges from +1 to −1 were calculated, in a supercell of 56 atoms whose images lie 10.0 Å apart. There, at one mean-value k-point, away from Γ, VASP relaxed twelve defect structures with PBEsol, and then, with r²SCAN, the best at each charge that the defect held. A relaxation stops, often at its first step in the second functional, once it is predicted to gain under 4 meV more in the first or 8 meV in the second, and that gain is counted. One that runs out of steps may have up to 50 meV left. The size correction (after Kumagai and Oba) uses a static permittivity of 21 to 30 by axis.", "Only its likeliest places were calculated, so a lower one may have been missed. Only the nearest neighbours are listed, so longer bonds may be left out.", "The remaining notes are on the crystal's structure and ground state.", "The gap in r²SCAN is typically 20 to 30% too narrow, by our tests."], "caution": "Some of these results are doubtful; see the notes after them.", "values": {"host_band_gap_eV": 2.19, "stable_charges": [1, -1], "further_charges_may_be_stable": true, "transition_levels": [{"charges": "+1/-1", "above_valence_band_eV": 1.44, "below_conduction_band_eV": 0.75}], "formation_energy_with_fermi_level_at_valence_band_top_eV": {"+1": -0.98, "-1": 1.9}, "formation_energy_with_fermi_level_in_mid_gap_eV": 0.12, "growth_for_these_energies": {"chemical_potentials_from_elements_at_0_K_eV": {"H": -1.57}, "in_equilibrium_with": ["the phases into which the crystal would decompose, in its place", "solid Bi₄O₇ from the Materials Project", "solid BiO₂ from the Materials Project", "solid Ca₂Bi₂O₇ (structure by analogy)", "solid Ca(OH)₂ from the Materials Project"]}}, "structure": {"cell": {"a": 8.248, "b": 5.712, "c": 11.406, "beta": 129.98}, "sites": [["Ca", "2e", 0, 0.2399, 0.25], ["Bi", "4g", 0.202, 0.2992, 0.0497], ["Bi", "4g", 0.3882, 0.2491, 0.8541], ["O", "2f", 0.5, 0.4274, 0.25], ["O", "4g", 0.1062, 0.4219, 0.6372], ["O", "4g", 0.1792, 0.0747, 0.1744], ["O", "4g", 0.2694, 0.047, 0.9523], ["O", "4g", 0.2896, 0.4846, 0.4449]], "relaxed_in": "r²SCAN", "starting_structure": "a calculated one from the Materials Project"}, "ground_state": {"method": "r²SCAN", "program": "our DFT code", "energy_above_hull_meV_per_atom": 26, "magnetic_order": "none"}, "notes_on_the_results": {"notes": ["Aligned by the mean electrostatic potential, HSE06's valence-band top lies 0.52 eV below r²SCAN's, and its conduction-band bottom 0.26 eV above r²SCAN's, whose gap is 1.41 eV with the supercell's settings. These values leave out spin–orbit coupling, which narrows the ground state's gap by 0.05 eV. Unless it is said below, a deep level stays put while those edges move, so its depth changes by that edge's shift.", "The level (+1/−1) is where those two charges cross, but the charge 0 may be stable between them, since the search for a trapped electron found only one that has at most a quarter of its orbital on any one atom, and whose depth this method can't give. Such a carrier can still be a small polaron that one atom shares with its neighbours. By r²SCAN or r²SCAN+rVV10, with the self-interaction taken out, most that we examined had over two thirds of their orbital on seven atoms. The charge of −1 may not be stable at all, since the state at a charge of 0 may lie lower.", "At a charge of +1, it has 1 O at 1.00 Å. At a charge of −1, it has 1 O at 1.00 Å, and one O atom has moved 0.8 Å off its site.", "By these energies the crystal can't form from O₂ at 1000 K and 1 bar (−1.10 eV for O), so, of the growths that its competing phases allow, the one that needs the least of that gas is taken, whether or not it is the best. These energies put the crystal 26 meV per atom above its competing phases of other formulas, which is within the functional's error, so it is taken as level with them, which narrows the chemical potentials' range or fixes them. From H₂ gas at 1000 K and 1 bar, whatever else that would form, H⁺ costs −1.84 eV with the Fermi level at the valence-band top.", "In r²SCAN the lowest state at a charge of −1 came from the proton's own structure, and lies 0.13 eV below the best from the other starting structures. From +1 to that state the H stays bonded to O, and one Bi–O bond lengthens from 2.04 to 2.38 Å.", "These further numbers aren't settled. A state at a charge of 0 isn't counted, since a carrier might trap itself more deeply. If it is counted, then by r²SCAN's own states, at +1, 0 and −1, the metastable (+1/0) lies 0.52 eV below the conduction-band bottom. At a charge of 0 the search for a trapped electron found one that is bound by 0.63 eV, but only 22% of it lies on its leading atom. The distortion that traps the electron costs 0.77 eV, so that its light would peak at 0.79 eV.", "H is bonded at −1 as it is at +1, so it isn't a hydride there, and the two electrons are on the host.", "Steam and hydrogen's other gaseous compounds are counted only as solids at 0 K, so in a crystal that hydrogen reduces easily the true formation energy is higher. With the Fermi level less than 0.98 eV above the valence-band top, or less than 0.29 eV below the conduction-band bottom, its energy is below zero, so it would form until it had pushed the Fermi level back."]}, "run_times": {"this_property": ["Our DFT code, r²SCAN single point (28 atoms, 24 k-points): 11 s on 4 vCPUs (Intel Xeon 6975P-C).", "Our DFT code, HSE06 single point with band energies (28 atoms, 48 k-points, bands at 2 k-points): 2.9 min on 32 vCPUs (AMD EPYC).", "Our DFT code, r²SCAN single point with band energies (28 atoms, 48 k-points, bands at 4 k-points): 22 s on 4 vCPUs (AMD EPYC 9R14).", "Our DFT code, r²SCAN DFPT Γ-point phonons, permittivity and Born charges with their ground state (28 atoms, 48 k-points, further k-points of its own for the field's response): 8 s on one H100 GPU.", "pydefect, finite-size charge corrections, 21 runs: 1 to 3 s each on 4 vCPUs (AMD EPYC), summing to 43 s.", "Its runs, timed or not, include those on the perfect crystal, and any on an element, but not those behind its hull of competing phases."]}}